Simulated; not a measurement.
{"formula": "SrIrPtAl5", "space_group": "Imm2", "property": "optical response and colour of a metal", "method": {"name": "r²SCAN", "program": "dft", "known_error": "In our tests on 21 metals, its reflectance near 633 nm missed the measured one by 4 percentage points in the median, but by 19 to 28 in copper, TiN and AuAl₂, and in an earlier test by 38 in VN."}, "notes": ["The spectrum is that of independent particles, without local fields or spin–orbit coupling. The free electrons' damping isn't calculated, but taken as 0.1 eV. The transitions between bands are smeared by 0.1 eV, and their lifetimes, which would smooth peaks and dips, are left out.", "A reflectance is a flat surface's at normal incidence, and the colour is that of its mirror reflection in daylight. They and ε are means over polarisations. The film is free-standing and has that mean ε, and the sunlight is AM1.5G. The sphere is far smaller than the wavelength, and a value for a range is a mean over photon energy.", "The lowest plasmon is taken as the first energy at which ε₁ rises through zero with an ε₂ under 2, or under 5 if that zero is sharp. The strongest peak of energy loss can lie far higher. Over 8 eV ε₁ often grazes zero, so the plasmon can be many eV wide, and another zero could have counted. Its energy hasn't been tested against measurement."], "structure": {"cell": {"a": 4.109, "b": 7.325, "c": 10.104}, "sites": [["Sr", "2a", 0, 0, 0], ["Ir", "2b", 0, 0.5, 0.2317], ["Pt", "2b", 0, 0.5, 0.7628], ["Al", "2b", 0, 0.5, 0.9986], ["Al", "4d", 0, 0.1864, 0.6613], ["Al", "4d", 0, 0.1923, 0.3381]], "relaxed_in": "r²SCAN", "starting_structure": "a calculated one from the Open Quantum Materials Database"}, "values": {"unscreened_plasma_energy_of_free_electrons_eV": 4.77, "least_unscreened_plasma_energy_over_polarisations_eV": 3.95, "polarisation_of_plasmon_and_onset": "along a", "lowest_plasmon_eV": 15.17, "interband_onset_eV": null, "reflectance_percent": {"450 nm": 48, "550 nm": 51, "633 nm": 62, "650 nm": 63}, "permittivity_at_633_nm": {"ε1": -7.8, "ε2": 13}, "interband_ε2": {"0.5 eV": 49, "0.75 eV": 36, "1 eV": 31, "1.25 eV": 32, "1.5 eV": 25, "2 eV": 12, "3 eV": 10, "5 eV": 7.0}, "plasmonic_quality_−ε1/ε2_at_633_nm": 0.61, "colour_CIELAB": {"L*": 78, "a*": 7, "b*": 5, "C*": 9}, "sunlight_absorbed_by_an_opaque_piece_percent": 38, "daylight_through_a_10_nm_film_percent": 36, "width_of_hyperbolic_range_eV": 0.0, "absorption_of_a_small_sphere_in_water_um2_per_um3": {"400 to 700 nm": 22, "700 to 1350 nm": 5.1}, "mean_interband_ε2_from_800_to_2500_nm": 33}, "ground_state": {"method": "r²SCAN", "program": "dft", "energy_above_hull_meV_per_atom": 32, "magnetic_order": "none"}, "notes_on_the_results": {"notes": ["The free electrons' plasma energy is 4.77 eV (5.6 along a, 3.9 along b and 4.6 along c). The plasmon is given for light polarised along a, where the crystal conducts best. That polarisation's ε₁ first rises through zero at 3.71 eV, but with an ε₂ of 7.0 that is too damped to count as a plasmon. The lowest zero that is sharp, or has little loss, is the plasmon at 15.17 eV.", "For light polarised along a, the ε₂ of the transitions between bands is already over 1 at 0.3 eV, the lowest energy that is looked at, so no onset is given. A clear window, in which it stays under 1 just above the plasmon, is looked for only where the plasmon lies under 5 eV.", "At 633 nm, by axis, ε is −9.9 + 12i along a, −9.8 + 15i along b and −3.8 + 12i along c. Depending on the polarisation, it reflects 66% along a, 65% along b and 53% along c, a contrast of 13 points.", "The absorption of a small sphere of it in water has no strong, clear peak between 0.5 and 5 eV, but rises to 71 μm² per μm³ by 5 eV. The sphere's plasmon needs ε₁ near −3.5 and a small ε₂.", "From 2.36 eV to 3.47 eV, ε₁ is negative for one polarisation and positive for another, and that is the widest of several such stretches. But to count as hyperbolic it has to be larger in size than ε₂ in both, and no such range is 0.05 eV wide. Within that stretch it comes nearest at 2.56 eV, where ε is −2.4 + 12i along a, −2.7 + 11i along b and 1.4 + 11i along c."]}, "run_times": {"this_property": ["r²SCAN single point with independent-particle optics (8 atoms, 432 k-points, 216-point k-mesh for the optics, 92 bands, k·p interpolation between the k-points): 95 s on 4 vCPUs (AMD EPYC)."]}}